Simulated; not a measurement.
{"formula": "FePdPtZn", "space_group": "I-4m2", "property": "band gap", "method": {"name": "HSE06, without phonons or spin–orbit coupling", "program": "dft", "known_error": "In our tests HSE06 closed several narrow gaps, of up to 0.3 eV, and an optical one of 0.75 eV. A zero can also be false where the real crystal has a lower symmetry."}, "notes": ["The remaining notes are on the crystal's structure and ground state.", "r²SCAN puts the magnetic metals Cr, Fe and Co too low in energy beside many of their compounds, so one that has been made can seem unstable, most of all where that element is among its competing phases.", "r²SCAN can give a metal moments that are too large, or that the real one lacks, and can choose the wrong order."], "values": {"band_gap_eV": 0.0}, "structure": {"cell": {"a": 3.991, "c": 7.031}, "sites": [["Fe", "2a", 0, 0, 0], ["Pd", "2c", 0, 0.5, 0.25], ["Pt", "2d", 0, 0.5, 0.75], ["Zn", "2b", 0, 0, 0.5]], "relaxed_in": "r²SCAN", "starting_structure": "a calculated one from the Alexandria database"}, "ground_state": {"method": "r²SCAN", "program": "dft", "energy_above_hull_meV_per_atom": 44, "band_gap_eV": 0.0, "band_gap_with_spin_orbit_eV": 0.0, "magnetic_order": "ferromagnetic"}, "notes_on_the_results": {"notes": ["Neither spin has a gap at the Fermi level in HSE06.", "The remaining notes are on the crystal's structure and ground state.", "The crystal's relaxation began in space group F-43m with 4 atoms in the primitive cell, and didn't keep that symmetry."]}, "run_times": {"this_property": ["HSE06 single point with band energies (4 atoms, 245 k-points, bands at 14 k-points, spin-polarised): 29 s on 16 vCPUs (AMD EPYC).", "HSE06 single point (4 atoms, 245 k-points, spin-polarised): 28 s on 16 vCPUs (Intel Xeon).", "Together these used 15 vCPU-minutes."]}}